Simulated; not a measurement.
{"conductor": "Ni2Al3 (D513)", "space_group": "P-3m1 (164)", "shape": "a free-standing wire along [0001]", "atoms_in_the_bare_cut's_repeat": "Al12Ni8", "nominal_diameter_nm_at_r²SCAN's_lattice": 0.84, "series": ["The wires of Ni2Al3 (D513) along [0001]", "Conductors' bare wires of about 0.8 nm in diameter"], "about": "The ballistic conductance counts the channels that are open along the current, with the atoms at rest. It's the most that this perfect periodic structure could pass, with ideal contacts, and isn't a resistivity: a real line conducts far less once it's longer than a mean free path, and roughness can scatter its surface's states most.", "method": "Plane-wave PAW DFT in VASP, in r²SCAN, PBEsol and RPBE, at 450 eV, with the datasets Al and Ni, about 11 Å of vacuum and no dipole correction. The structure is r²SCAN's, and in PBEsol and RPBE it's scaled evenly to that method's own bulk volume, without being relaxed again. The self-consistent run, which gives the work function, has a Gaussian smearing of 0.06 eV, and k-points that span 60 Å or more. In its fixed potential we took the bands and their slopes at 39 k-points in r²SCAN, on a mesh that is 3 times as fine near the Fermi level. Our own script then continued each level linearly across its cell of that mesh, found the chemical potential at 300 K, and averaged the number of open channels over the electrons' energies. The bulk's values are calculated likewise, along the same direction. The nominal diameter and cross-section are those of a cylinder that holds the conductor's atoms at the bulk's mean volume for an atom. The excess energy is at 0 K, over as much of the bulk crystal as its atoms make. 1 fΩ m² is 10⁻¹⁵ Ω m², and one quantum is 77.5 µS.", "structure_found_by": "Of the round cuts of about this diameter through the crystal, we took the one that breaks the fewest bonds for its girth and keeps near the formula, by a count of bonds and not by DFT. It keeps r²SCAN's bulk lattice along its axis, in the shortest repeat. PBEsol relaxed all its atoms, both as cut and from a shaken start with no symmetry. The shaken one ended no lower, to within 7 meV, so r²SCAN then relaxed the other. Longer repeats and other packings weren't searched, so it needn't be the lowest form, and a real wire might reconstruct or break up. r²SCAN's relaxation has 0.1 eV of smearing, and k-points that span 80 Å or more. With those it also tried a start with parallel moments and one with mixed signs. No moment of 0.1 μB stayed that lowers the cell by 3 meV, so the final runs start with no spin. r²SCAN was also searched again with its final run's settings, from parallel and mixed moments, and the lowest settled state is taken if it's over 3 meV lower, in that method alone and with no further relaxation.", "tests": "Our sums gave free electrons' exact conductance within 1% in one, two and three dimensions, but they can miscount at a node or a small gap, usually upwards, unless the mesh there is very fine. Several metals' bulk conductances are within about 1% of those that a second code, our DFT code, gave by another method, and CoSi's and CuAl2's within 3%. A finer mesh moved most tested bulks' by at most about 1%. In six wires, of Cu, Ru, Mo, NiAl, CoSi and NbAs, a cutoff of 600 eV, 5 Å more vacuum or denser k-points in the self-consistent run moved r²SCAN's conductance by at most 1.3%, its excess energy by 0.2% and its work function by 0.09 eV (2%). Two other settings matter more. ", "lab_check": "The conductance hasn't been checked against measurements. The work functions missed our check, on 24 clean faces of ten elements, in films of 1.5 nm or more, against Derry, Kern and Worth's recommended values (as arXiv:1902.07811 quotes them). On average r²SCAN's were 0.28 eV (5.9%) off, PBEsol's 0.20 eV (4.2%) and RPBE's 0.41 eV (8.7%), mostly too low, where our mark was 5%. Their changes between faces were 38 to 43% off, against a mark of 35%, though about 89% had the right sign.", "results": {"r²SCAN": {"ballistic_conductance_along": {"[0001]": {"in_quanta_of_2e2_over_h": 7.66, "per_area_of_the_cross_section_per_fOhm_m2": 1.07, "the_bulk's_per_fOhm_m2": 0.427, "over_the_bulk's": 2.51, "quanta_with_the_chemical_potential_shifted_by_eV": {"-0.2": 5.38, "-0.1": 6.1, "+0.1": 6.78, "+0.2": 5.58}, "conductivity_over_the_bulk's_if_all_states_had_one_lifetime": 1.37}}, "density_of_states_at_the_chemical_potential_per_eV_and_atom_of_the_conductor": 0.74, "the_bulk's_density_of_states": 0.245, "work_function_eV": 4.54, "excess_energy_eV_per_atom": 0.851, "excess_energy_per_nominal_surface_J_m2": 2.12}, "PBEsol": {"lengths_scaled_by": 1.0001, "ballistic_conductance_along": {"[0001]": {"in_quanta_of_2e2_over_h": 7.37, "per_area_of_the_cross_section_per_fOhm_m2": 1.03, "the_bulk's_per_fOhm_m2": 0.462, "over_the_bulk's": 2.23, "quanta_with_the_chemical_potential_shifted_by_eV": {"-0.2": 4.67, "-0.1": 5.77, "+0.1": 5.94, "+0.2": 5.51}, "conductivity_over_the_bulk's_if_all_states_had_one_lifetime": 1.18}}, "density_of_states_at_the_chemical_potential_per_eV_and_atom_of_the_conductor": 0.787, "the_bulk's_density_of_states": 0.273, "work_function_eV": 4.51, "excess_energy_eV_per_atom": 0.852, "excess_energy_per_nominal_surface_J_m2": 2.12}, "RPBE": {"lengths_scaled_by": 1.017, "ballistic_conductance_along": {"[0001]": {"in_quanta_of_2e2_over_h": 7.34, "per_area_of_the_cross_section_per_fOhm_m2": 0.991, "the_bulk's_per_fOhm_m2": 0.449, "over_the_bulk's": 2.21, "quanta_with_the_chemical_potential_shifted_by_eV": {"-0.2": 4.87, "-0.1": 5.81, "+0.1": 5.89, "+0.2": 5.45}, "conductivity_over_the_bulk's_if_all_states_had_one_lifetime": 1.16}}, "density_of_states_at_the_chemical_potential_per_eV_and_atom_of_the_conductor": 0.798, "the_bulk's_density_of_states": 0.286, "work_function_eV": 4.36, "excess_energy_eV_per_atom": 0.711, "excess_energy_per_nominal_surface_J_m2": 1.72}}, "agreement_on_the_conductance_per_area": {"[0001]": {"range_across_methods_as_percent_of_their_mean": 8, "it_is": "above the bulk's in every method"}}, "inside_the_wire": {"about": "In r²SCAN. The shares of the conductance along [0001] weigh each state by its projections on the atoms' spheres, which favour d orbitals.", "a_bond_joins_atoms_of_the_ideal_cut_within_A": 2.91, "percent_of_the_bulk's_bonds_lost": 29, "mean_change_in_a_bond's_length_percent": -1.2, "widest_distance_across_between_nuclei_A": 6.8, "percent_of_atoms_that_lost_a_bond": 75, "percent_of_the_conductance_on_those": 81}, "structure_in_r²SCAN": {"repeat_A": [[4.8657, 0.0, 0.0]], "currents'_directions": {"[0001]": [1.0, 0.0, 0.0]}, "atoms_A": [["Al", 0.0, 5.147, 6.933], ["Al", 3.172, 3.221, 8.016], ["Ni", 0.76, 3.201, 8.061], ["Al", 1.694, 5.173, 9.142], ["Ni", 4.106, 5.144, 9.182], ["Al", 1.728, 3.157, 5.718], ["Ni", 4.168, 3.22, 5.739], ["Al", 3.138, 7.195, 8.048], ["Ni", 0.697, 7.145, 8.004], ["Al", 3.169, 5.158, 4.686], ["Ni", 0.743, 5.162, 4.732], ["Al", 1.697, 7.087, 5.799], ["Ni", 4.123, 7.046, 5.819], ["Al", 0.0, 3.146, 10.399], ["Al", -0.187, 1.268, 6.886], ["Al", 0.187, 7.128, 10.269], ["Al", 1.793, 1.219, 9.122], ["Ni", 4.203, 1.295, 9.129], ["Al", 3.073, 5.216, 11.429], ["Ni", 0.663, 5.172, 11.367]]}, "run_times": ["r²SCAN relaxation of a bulk crystal, in VASP, 2 runs (5 atoms): 68 to 247 s each on 16 vCPUs (AMD EPYC).", "r²SCAN bands of a bulk crystal, in VASP (5 atoms): 416 s on 32 vCPUs (AMD EPYC).", "PBEsol relaxation of a bulk crystal, in VASP, 2 runs (5 atoms): 26 to 65 s each on 16 vCPUs (Intel Xeon).", "PBEsol bands of a bulk crystal, in VASP (5 atoms): 139 s on 32 vCPUs (AMD EPYC).", "RPBE relaxation of a bulk crystal, in VASP, 2 runs (5 atoms): 31 to 54 s each on 16 vCPUs (AMD EPYC).", "RPBE bands of a bulk crystal, in VASP (5 atoms): 192 s on 32 vCPUs (AMD EPYC).", "PBEsol relaxation of a wire, in VASP, 2 runs (20 atoms): 215 to 402 s each on 32 vCPUs (AMD EPYC, Intel Xeon).", "r²SCAN relaxation of a wire, in VASP (20 atoms): 440 s on 32 vCPUs (Intel Xeon).", "r²SCAN single point of a wire, in VASP, 4 runs (20 atoms): 452 to 1,344 s each on 32 vCPUs (AMD EPYC, Intel Xeon).", "r²SCAN bands of a wire, in VASP (20 atoms): 871 s on 32 vCPUs (AMD EPYC).", "r²SCAN single point of a bulk crystal, in VASP (5 atoms): 129 s on 16 vCPUs (AMD EPYC).", "PBEsol bands of a wire, in VASP (20 atoms): 386 s on 32 vCPUs (AMD EPYC).", "PBEsol single point of a bulk crystal, in VASP (5 atoms): 41 s on 16 vCPUs (AMD EPYC).", "RPBE bands of a wire, in VASP (20 atoms): 284 s on 32 vCPUs (AMD EPYC).", "RPBE single point of a bulk crystal, in VASP (5 atoms): 72 s on 16 vCPUs (Intel Xeon)."]}